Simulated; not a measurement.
{"formula": "Sr3PuN4", "space_group": "Fmm2", "property": "effective masses", "method": {"name": "r²SCAN without spin–orbit coupling or phonons, as the bare bands' conductivity masses, averaged over each edge's carriers at 300 K", "program": "The DFT code and BoltzTraP2 26.3.1", "known_error": "We have no test on magnets or on f bands, whose masses depend strongly on the functional."}, "notes": ["A carrier's mass is the harmonic mean over directions.", "The distance to the next band is the least at one k-point, among the states within 0.1 eV of the edge.", "A density-of-states mass is that of one band with both spins which would hold as many carriers.", "The moments are held in their order, which a real crystal may have lost at 300 K. Another order, even of nearly the same energy, can halve or double a heavy mass.", "In reality an actinide's 5f bands are much changed by spin–orbit coupling and by correlation, which are left out, so the figures for any edge that is made of them are only a rough guide.", "Coordinates of k are in the reciprocal axes of the conventional cell.", "The remaining notes are on the crystal's structure and ground state.", "A partly filled 5f shell has several states in r²SCAN, and a calculation can end in one that is up to 0.1 eV per atom above the lowest, with another gap and another ranking of the magnetic orders.", "r²SCAN puts the filled 5f levels of plutonium too high and the empty ones too low, so the real gap may be much wider than r²SCAN's.", "With spin–orbit coupling a gap in r²SCAN is usually too narrow, so it needn't be nearer the real one than the gap without.", "r²SCAN can choose the wrong magnetic order, or give one to a crystal that really has none."], "caution": "Some of these results are doubtful; see the notes after them.", "values": {"electron_mass_mₑ": 2.9, "electron_masses_by_direction_mₑ": {"along a": 2.0, "along c": 2.9, "along b": 5.6}, "electron_density_of_states_mass_mₑ": 1.9, "effective_density_of_conduction_states_at_300_K_per_cm3": 6.4e+19, "conduction_bottom_at": "zone-boundary point k = (0, 0, 1)", "distance_to_the_next_conduction_band_of_its_spin_eV": 0.28, "distance_to_the_conduction_bottom_of_the_other_spin_eV": 1.04, "hole_mass_mₑ": 1.3, "hole_masses_by_direction_mₑ": {"along c": 0.61, "along a": 2.2, "along b": 7.4}, "hole_density_of_states_mass_mₑ": 1.2, "effective_density_of_valence_states_at_300_K_per_cm3": 3.5e+19, "valence_top_at": "zone-boundary point k = (0, 1, 0)", "distance_to_the_next_valence_band_of_its_spin_eV": 0.57, "distance_to_the_valence_top_of_the_other_spin_eV": 0.59}, "structure": {"cell": {"a": 7.369, "b": 10.206, "c": 7.447}, "sites": [["Sr", "4a", 0, 0, 0], ["Sr", "8b", 0.25, 0.25, 0.2448], ["Pu", "4a", 0, 0, 0.481], ["N", "8c", 0, 0.1927, 0.4957], ["N", "8d", 0.2216, 0, 0.2856]], "relaxed_in": "r²SCAN", "starting_structure": "a calculated one, made by putting other elements into a structure from the Materials Project or the Crystallography Open Database and relaxing it with the learned potential PET-OMat"}, "ground_state": {"method": "r²SCAN", "program": "dft", "energy_above_hull_meV_per_atom": 3, "magnetic_order": "ferromagnetic"}, "notes_on_the_results": {"notes": ["Spin–orbit coupling, which is left out, takes much of r²SCAN's gap, so the real masses may be far from these, and even several times lighter.", "The gap of these bands, 0.12 eV, is well under HSE06's, 1.19, so their edges may be other states than the real ones, or have other shapes.", "The remaining notes are on the crystal's structure and ground state.", "The ground state's moments on plutonium are the spins alone, without the orbital moments that spin–orbit coupling brings. The real moments on plutonium, and their order, may be quite different, or they may vanish."]}, "run_times": {"this_property": ["r²SCAN single point with band energies, 5 runs (8 atoms, 8×8×8 k-mesh, spin-polarised): from 49 s to 2.1 min (both of those: bands at 320 k-points) on 16 vCPUs, summing to 5.7 min.", "BoltzTraP2, band interpolation and Boltzmann transport (8 atoms, 5 bands, 590 irreducible k-points): 9 s on 4 vCPUs (Intel Xeon).", "Together these used 92 vCPU-minutes."]}}